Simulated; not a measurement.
{"subject": "Segregation of Si in place of Ru to the coincidence interface of RuAl(110) with O-terminated α-quartz SiO2(0001)", "series": ["Guests in place of Ru at the coincidence interface of RuAl(110) with O-terminated α-quartz SiO2(0001), in which the guest changes", "Si in place of Ru at the interfaces of RuAl (CsCl type), in which the other material or the faces that meet changes"], "method": "Plane-wave PAW r²SCAN, at a cutoff of 540 eV, with no spin–orbit coupling, zero-point energy or entropy. The periodic cell has 234 sites and one guest for every 1.26 nm² of the interface, 8.4 Å from its images. Its size is fixed, and its second interface, whose atoms are held, is 13.8 Å away across the RuAl. The learned potential PET-MAD proposed forms at the interface from 70 starts. r²SCAN relaxed 7 of those forms, mostly the likeliest to be lowest. The perfect crystal, in a cell of 128 sites, was searched likewise. Throughout, the perfect crystal included, the guest replaces one Ru atom. It may prefer another sort of site, which isn't compared here. A guest beside a vacancy wasn't tried, and a large one may lie lower there. Nor was it tried on the sites of the SiO2 or inside that, where it may lie lower. Relaxations ran to 0.015 eV/Å, looser than the program's default, on 3 k-points with a Gaussian smearing of 0.25 eV. Each energy is a single point on 19 k-points, at a smearing of 0.15 eV, with a search for lower electronic states, extrapolated to no smearing. In those the program solves a few k-points and interpolates to the rest, which isn't its default, and the search's trials take a coarser mesh. The other cells' meshes are about as dense. The other methods are such single points on r²SCAN's lowest structures, scaled to their own volume of RuAl: PBEsol (510 eV, lengths × 0.9975) and RPBE (510 eV, lengths × 1.0131). Neighbours are an element's atoms up to 1.25 times as far as its nearest. A segregation energy is a form's energy less that of the guest's lowest form in the perfect crystal, so a negative one means that the interface binds it. The perfect crystal's lowest form was also relaxed in r²SCAN in a cell of 432 sites. That changes its lowest energy by -0.11 eV in r²SCAN, and the segregation energies count from there. PBEsol and RPBE take r²SCAN's change. Whether the guest would dissolve or precipitate isn't tested.", "known_errors": "In our tests on 6 cases at interfaces, twice the area moved the lowest segregation energy by 0.04 eV on average (8% of the mean size, and at most 0.11 eV), and the change in the work of separation by 0.07 eV on average (8% of the mean size, and at most 0.18 eV). Harder searches on other potentials found a form over 0.05 eV lower, in the bulk or at the interface, in none of 20 random cases, and on the faces in 4 of 20. None of those tests had a compound wire or SiO2. ", "lab_check": "Too few measurements could be compared to pass or fail our segregation energies at interfaces. Against the only one, a loosely measured enthalpy at Al's interface with Al₂O₃, r²SCAN bound the guest too weakly, by 57% of the measured size.", "clean_interface": {"method": "r²SCAN", "surface_cells_of_wire_and_partner": [10, 6], "angle_between_their_shortest_lattice_vectors_deg": 0.0, "wire_strain_percent": 0, "partner_principal_strains_percent": [1.1, -1.0], "wire_thickness_A": 13.8, "partner_thickness_A": 10.7, "wire_atoms_in_a_full_layer": 20, "wire_atoms_added_at_the_interface": 12, "wires_outer_layers": [{"atoms": 12, "spacing_from_the_partners_first_layer_A": 1.12}], "pairs_across_the_interface": {"Al-O": {"shortest_A": 1.73, "within_2.24_A": {"pairs_per_nm2": 15.1, "mean_A": 1.89}}, "Al-Si": {"shortest_A": 2.64, "within_2.78_A": {"pairs_per_nm2": 0.8, "mean_A": 2.64}}, "Ru-O": {"shortest_A": 2.17, "within_2.54_A": {"pairs_per_nm2": 1.6, "mean_A": 2.18}}, "Ru-Si": {"shortest_A": 3.04, "within_3.08_A": {"pairs_per_nm2": 0.8, "mean_A": 3.04}}}, "work_of_separation_J_m2": 6.27, "parted_face": "The faces keep the interface's own arrangement or number of atoms, so they aren't both perfect.", "work_of_adhesion_against_a_perfect_face_J_m2": 5.44, "work_of_parting_one_layer_within_the_wire_J_m2": 3.55, "bonds_that_the_partners_bare_face_formed_A": {"O-O": [1.61, 1.61, 1.61, 1.61, 1.61, 1.62]}, "partner": "Every layer of it has distorted, by 0.17 to 1.03 Å.", "doubts": ["Some of these results are doubtful; see the notes after them."], "found_by": "learned potentials' searches over translations and the number of the wire's formula units, with the lowest forms relaxed in r²SCAN. The orientation and termination were chosen, and the interface was kept sharp.", "antisites": "The clean interface already has Ru on sites of the crystal's Al (2.4 to 2.6 Å from the plane). Sites here are named by their atoms in the clean cell. So a guest or vacancy in such an atom's place is really on the other sublattice, and its binding includes that antisite's removal, while the other element in its place restores the crystal's order.", "notes_on_the_results": {"doubts": ["It has an electronic state 0.10 eV a cell below the one in which it was relaxed."]}}, "doubts": ["Some of these results are doubtful; see the notes after them."], "in_the_perfect_crystal": [{"form": "in place of Ru", "r²SCAN": {"site_without_the_guest": {"neighbours": "8 Al at a mean 2.58 Å and 6 Ru at a mean 2.98 Å", "Voronoi_volume_A3": 13.3}, "guest_to_neighbours_A": {"Al": [2.71, 2.71, 2.71, 2.71, 2.71, 2.71, 2.71, 2.71], "Ru": [2.87, 2.88, 2.88, 2.88, 2.88, 2.88]}, "guest_Voronoi_volume_A3": 14.2, "largest_move_of_the_host_A": 0.13, "guest_Bader_charge_e": -0.94}}], "at_the_interface": [{"form": "in place of Ru, 2.5 Å from the plane", "such_places_per_nm2": 0.79, "r²SCAN": {"site_without_the_guest": {"neighbours": "8 Ru at a mean 2.59 Å and 5 Al at a mean 3.13 Å", "Voronoi_volume_A3": 14.5}, "guest_to_neighbours_A": {"Ru": [2.37, 2.39, 2.42, 2.46, 2.56, 2.58, 2.65, 2.88], "Al": [2.93, 2.96, 3.06, 3.32, 3.43]}, "guest_Voronoi_volume_A3": 13.7, "largest_move_of_the_host_A": 0.22, "guest_Bader_charge_e": 0.75, "segregation_energy_eV": -2.93}}, {"form": "in place of Ru, 2.4 Å from the plane", "such_places_per_nm2": 0.79, "r²SCAN": {"site_without_the_guest": {"neighbours": "8 Ru at a mean 2.61 Å and 4 Al at a mean 3.00 Å", "Voronoi_volume_A3": 14.6}, "guest_to_neighbours_A": {"Ru": [2.4, 2.41, 2.42, 2.43, 2.55, 2.59, 2.7, 2.86], "Al": [2.91, 2.93, 3.02, 3.18, 3.42]}, "guest_Voronoi_volume_A3": 13.7, "largest_move_of_the_host_A": 0.15, "guest_Bader_charge_e": 0.7, "segregation_energy_eV": -2.8}}, {"form": "in place of Ru, 2.6 Å from the plane", "such_places_per_nm2": 0.79, "r²SCAN": {"site_without_the_guest": {"neighbours": "7 Ru at a mean 2.59 Å, 5 Al at a mean 2.97 Å and 2 O at a mean 3.45 Å", "Voronoi_volume_A3": 14.8}, "guest_to_neighbours_A": {"Ru": [2.39, 2.45, 2.47, 2.49, 2.51, 2.64, 2.76], "Al": [2.87, 2.91, 3.0, 3.12, 3.15]}, "guest_Voronoi_volume_A3": 14.5, "largest_move_of_the_host_A": 0.24, "guest_Bader_charge_e": 0.5, "segregation_energy_eV": -2.79}}, {"form": "in place of Ru, 0.8 Å from the plane (the roomiest site)", "such_places_per_nm2": 0.79, "r²SCAN": {"site_without_the_guest": {"neighbours": "1 O at a mean 2.17 Å, 3 Ru at a mean 2.59 Å and 5 Al at a mean 2.79 Å", "Voronoi_volume_A3": 15.2}, "guest_off_that_site_A": 0.39, "guest_to_neighbours_A": {"O": [1.66]}, "guest_Voronoi_volume_A3": 12.4, "largest_move_of_the_host_A": 1.04, "guest_Bader_charge_e": 0.67, "segregation_energy_eV": -2.71}}, {"form": "in place of Ru, 2.6 Å from the plane", "such_places_per_nm2": 0.79, "r²SCAN": {"site_without_the_guest": {"neighbours": "7 Ru at a mean 2.60 Å, 5 Al at a mean 2.93 Å and 2 O at a mean 3.56 Å", "Voronoi_volume_A3": 14.3}, "guest_off_that_site_A": 0.31, "guest_to_neighbours_A": {"Ru": [2.37, 2.41, 2.49, 2.53, 2.53, 2.54, 2.84], "Al": [2.85, 2.85, 2.88, 2.99, 3.16]}, "guest_Voronoi_volume_A3": 13.7, "largest_move_of_the_host_A": 0.17, "guest_Bader_charge_e": 0.43, "segregation_energy_eV": -2.65}}, {"form": "in place of Ru, 0.8 Å from the plane", "such_places_per_nm2": 0.79, "r²SCAN": {"site_without_the_guest": {"neighbours": "1 O at a mean 2.19 Å, 3 Ru at a mean 2.65 Å and 5 Al at a mean 2.63 Å", "Voronoi_volume_A3": 14.9}, "guest_off_that_site_A": 0.45, "guest_to_neighbours_A": {"O": [1.74], "Ru": [2.32, 2.32, 2.37]}, "guest_Voronoi_volume_A3": 13.4, "largest_move_of_the_host_A": 0.88, "guest_Bader_charge_e": 0.91, "segregation_energy_eV": -2.35}}, {"form": "in place of Ru, 2.6 Å from the plane (the tightest site)", "such_places_per_nm2": 0.79, "r²SCAN": {"site_without_the_guest": {"neighbours": "5 Al at a mean 2.58 Å and 8 Ru at a mean 2.82 Å", "Voronoi_volume_A3": 13.3}, "guest_to_neighbours_A": {"Ru": [2.41, 2.52, 2.53, 2.56, 2.87, 2.9], "Al": [2.54, 2.59, 2.69, 2.76, 2.77]}, "guest_Voronoi_volume_A3": 13.3, "largest_move_of_the_host_A": 0.24, "guest_Bader_charge_e": -0.32, "segregation_energy_eV": -0.78}}], "lowest_form": {"segregation_energy_eV": {"r²SCAN": -2.93, "PBEsol": -2.82, "RPBE": -2.73}, "agreement": "The methods agree on the sign. In r²SCAN, PBEsol and RPBE the interface binds the guest. They span 0.20 eV, or 7% of the largest."}, "cohesion": {"method": "The cell is parted between its two materials by 13 Å of vacuum, with a dipole correction, and relaxed. The change in the work of separation is the guest's energy on the faces less that in its lowest form at the interface (Rice and Wang's measure), so a positive one strengthens it and a negative one embrittles it. This is ideal brittle parting, with no plasticity, and it matters only as far as the guest gathers there. r²SCAN relaxed 3 of the potential's forms on the faces. The two materials stay joined at the cell's second interface.", "lab_check": "This sort missed its lab check, of the sign of a guest's effect on adhesion. With the guest in the lowest form that counted on either face, r²SCAN (in some cases r²SCAN+rVV10) had the right sign in 12 of 13 cases where it lowers a measured adhesion, and in 6 of 11 where it raises one (3 of 11 before we found values on oxides' faces unsound, and stopped counting them). With the guest kept on the wire's face those were 9 of 13 and 9 of 11. Most of the measurements are loose, and a bare face can be far more reactive than a real one.", "doubts": ["The bare oxygen-rich face is far more reactive than a real one, and the lowest way of pairing its oxygens wasn't searched for.", "Some of these results are doubtful; see the notes after them."], "with_the_guest_on_the_face_of_the_wire": {"form": "in place of Ru, 2.2 Å beneath the outermost plane of the face of RuAl", "r²SCAN": {"site_without_the_guest": {"neighbours": "8 Ru at a mean 2.61 Å and 5 Al at a mean 3.08 Å", "Voronoi_volume_A3": 14.6}, "guest_off_that_site_A": 0.43, "guest_to_neighbours_A": {"Ru": [2.38, 2.43, 2.46, 2.47, 2.48, 2.55, 2.55, 2.92], "Al": [2.93, 2.93, 3.16, 3.22, 3.22]}, "guest_Voronoi_volume_A3": 13.6, "largest_move_of_the_host_A": 0.41, "guest_Bader_charge_e": 0.68, "change_in_work_function_eV": -0.02, "segregation_energy_eV": -2.83}, "change_in_work_of_separation_eV_per_guest": {"r²SCAN": 0.1, "PBEsol": 0.17, "RPBE": 0.15}, "at_this_coverage": {"r²SCAN": {"J_m2": 0.01, "percent_of_the_clean_work": 0.2}}, "agreement": "The methods agree on the sign. In r²SCAN, PBEsol and RPBE it raises the work of this parting, which may not be the easiest. They span 0.07 eV, or 41% of the largest."}, "with_the_guest_on_the_face_of_the_other_material": "No value is given. That parting may be the easier one.", "notes_on_the_results": {"doubts": ["In r²SCAN and RPBE, on the faces, the cell without the guest is magnetic, which may be an artefact.", "The clean RuAl parts more easily within itself, so this isn't where the joint would break, and its own atoms may also gain by staying on the other face.", "So its faces are metastable, and the value of a guest that disturbs them is unsure by up to about 1.3 eV."]}}, "structure": {"about": "The lowest form at the interface, relaxed in r²SCAN, in Å, from the guest outwards. The interface is normal to z.", "cell": [[0.0, 8.436, 0.0], [-14.914, 0.0, 0.0], [-0.48, -0.466, 24.499]], "atoms": "Si 0.00 0.00 0.00; Ru -1.31 0.02 -1.98; Ru 1.57 -0.15 1.80; Ru -1.30 2.02 0.31; Ru -1.30 -2.08 0.10; Ru 1.67 0.02 -1.94; Ru 1.61 2.01 0.05; Ru 1.72 -2.01 0.07; Ru -2.88 -0.01 0.10; Al 0.21 -2.09 -2.04; Al 0.16 2.12 -2.05; Al 0.10 -2.20 2.12; Al 0.41 2.24 2.42; Al 3.43 0.05 0.12; O 0.47 0.77 3.48; O -1.03 -1.40 3.40; Al -2.64 -1.75 2.37; Al -2.74 2.16 -1.97; Al -2.77 -2.10 -2.02; Al -3.10 1.51 2.22; Al 0.24 0.03 -4.12; Ru 0.50 -4.21 0.26; Al 3.11 2.14 1.98; Al 3.21 -2.06 -2.06; Al 3.21 2.12 -2.01; Si -0.30 -0.32 4.38; Al 3.34 -2.03 2.21; Ru -1.27 4.03 1.93; Ru -4.27 0.05 -2.01; Ru -4.25 -2.12 0.26; O 2.01 2.79 3.32; Ru -1.28 -2.07 -4.11; O -3.51 -0.01 3.25; Ru -1.19 4.24 -1.92; Ru -1.29 2.12 -4.11; Ru -4.36 2.17 0.11; Ru 1.70 -2.11 -4.11; Ru 1.71 2.16 -4.11; Ru 1.73 4.23 -1.99; Al -2.77 0.02 -4.14; Al -2.83 4.21 0.02; Ru 4.68 0.05 -2.05; Ru 4.71 -2.09 0.05; Ru 3.05 -4.16 0.15; Ru 4.72 2.20 0.17; Al 3.16 0.03 -4.14; O -2.61 -3.39 3.31; O -1.39 0.48 5.26; O 0.74 -1.10 5.36; O 3.23 -3.41 3.25; Al -5.74 -0.02 0.12; O 4.67 -1.35 3.34; Al 0.18 4.24 -4.15; O -3.99 2.78 3.40; Al 6.24 0.16 -0.13; Ru -4.27 -2.06 -4.10; Ru -4.25 2.13 -4.11; O -1.99 3.06 5.14; O 1.28 -3.67 5.02; Ru -4.25 4.26 -2.03; O 4.14 0.95 4.74; Ru -1.25 0.03 -6.25; Si 2.52 4.04 4.25; Si -4.77 -0.35 4.28; Al -5.77 -2.08 -1.99; Ru 1.68 0.04 -6.25; Al -2.74 4.25 -4.10; Si -1.40 1.87 6.09; Al -5.78 2.18 -2.09; Al 6.06 -1.31 2.05; Al 0.23 -2.09 -6.25; Ru 4.65 4.24 -1.95; Si -3.14 3.88 4.31; Ru 4.68 2.14 -4.13; Al -5.46 3.00 2.18; Ru 4.69 -2.07 -4.16; Al 0.19 2.15 -6.25; Si 1.27 -2.44 6.09; Al 3.23 4.25 -4.12; Si 5.24 -0.13 4.26; Al -5.95 -2.38 2.19; Al 6.18 -2.05 -2.08; Al 6.20 2.15 -2.02; Al 6.27 1.97 2.16; O -5.76 -1.38 3.59; O 0.10 2.18 6.60; O -4.08 -1.04 5.58; O 6.29 0.37 3.10; Al -5.82 -4.08 -0.10; Al -5.77 0.05 -4.19; Al -2.78 -2.07 -6.24; Al -2.75 2.14 -6.24; O 3.52 3.42 5.37; Al 3.16 -2.06 -6.25; Al 3.21 2.12 -6.27; O -2.14 -2.38 6.66; Si 3.87 1.98 5.99; Al 6.19 0.04 -4.13; Ru -7.11 2.19 0.21; O -5.63 0.93 4.80; Ru -7.17 0.04 -2.06; Al 6.20 -4.19 0.14; O 2.63 1.46 6.90; O 2.78 -2.21 6.65; Ru -4.25 0.03 -6.25; Ru -7.35 -2.01 0.21; Ru -1.28 4.25 -6.23; O -4.04 -3.73 5.37; Si -3.71 -2.43 6.28; Ru 1.73 4.23 -6.22; Ru 4.69 0.02 -6.24; O 0.33 -2.84 7.33; O -2.32 1.62 7.39; O 6.40 3.07 3.52; Si 1.24 1.73 7.68; O -6.24 -4.04 3.11; O 5.98 -0.72 5.56; Al -5.77 4.25 -4.11; Al 0.21 0.02 -8.40; Si -1.16 -2.61 7.92; O 0.83 0.36 8.45; Al 6.15 4.26 -4.16; Ru -7.25 -2.07 -4.15; Ru -4.27 4.25 -6.18; Ru -7.26 2.15 -4.16; Ru -7.32 -4.17 -2.04; O -4.78 2.30 6.87; Al -2.70 0.03 -8.30; Ru -1.27 -2.10 -8.38; Al -5.76 -2.07 -6.24; Al -5.75 2.14 -6.25; Si -6.08 1.91 6.01; Ru 1.69 2.14 -8.38; O 6.76 -3.08 4.77; Ru 1.70 -2.07 -8.42; O 5.22 2.10 6.86; Al 3.17 0.04 -8.30; Ru -1.30 2.23 -8.50; Ru 4.66 4.26 -6.26; Al 6.13 2.15 -6.25; Si -3.78 1.79 8.02; O -1.16 -1.32 8.90; Al 6.20 -2.08 -6.28; Si 3.88 -2.62 7.76; Si 6.47 -2.17 6.08; O -6.70 3.27 5.43; O -4.57 -2.59 7.63; O 5.33 -2.81 7.04; Al 0.31 4.28 -8.25; O 1.38 2.92 8.76; Si -7.45 4.02 4.20; Ru -7.28 0.04 -6.25; Ru -4.21 2.11 -8.36; Si -0.15 -0.26 9.60; O -4.33 0.40 8.63; Ru -4.31 -2.02 -8.41; O -1.65 -3.91 8.73; Al -2.87 4.30 -8.23; Ru 4.65 -2.06 -8.38; O 3.95 -1.45 8.88; Ru 4.71 2.13 -8.45; Al 3.18 4.25 -8.39; O 3.48 -3.99 8.53; O -7.06 -1.99 6.89; O -7.18 1.26 7.01; Al -5.83 0.08 -8.28; Si 6.38 1.55 7.84; O -1.01 0.94 10.23; O -3.72 2.90 9.19; O 5.95 0.16 8.52; Al 6.19 0.03 -8.36; Si -6.10 -2.49 8.08; Ru -7.26 4.24 -6.24; Ru -1.43 0.05 -10.47; Al 0.34 1.86 -10.41; Al 0.18 -1.90 -10.43; Si 2.38 3.89 9.59; Ru 1.94 -0.02 -10.50; Si 4.91 -0.40 9.63; O 0.65 -1.00 10.79; Al -5.71 4.23 -8.26; O 1.60 -3.31 10.27; Si -2.69 3.97 9.83; Al -2.70 -2.21 -10.37; Ru -1.29 4.11 -10.17; O 4.05 0.80 10.26; Al 3.12 2.43 -10.34; Si -5.19 -0.24 9.83; Ru -4.31 -0.08 -10.25; Al 3.20 -2.34 -10.42; Al 6.11 4.28 -8.31; O -6.16 -1.42 9.30; Al -2.97 2.13 -10.66; Ru -7.20 -2.12 -8.44; Ru 4.59 0.12 -10.38; Ru 1.39 4.26 -10.56; O 6.61 2.63 9.02; O -6.56 -3.94 8.57; O -3.57 -3.27 10.44; Ru 7.61 2.17 -8.37; O 3.04 3.07 10.81; O -1.88 3.28 11.03; O -4.17 -0.78 10.95; Si -1.30 1.86 11.53; Si 1.21 -2.34 11.51; Al -5.72 2.10 -10.25; Ru -4.29 4.26 -10.35; Al 6.09 -1.92 -10.30; O -6.14 0.86 10.51; Si 3.74 1.79 11.49; O -1.89 -1.56 -11.97; O -1.91 1.59 -12.02; O 5.73 -1.06 10.84; O 0.64 -2.66 -12.01; O 0.49 2.61 -12.05; Si -3.68 -2.16 11.59; Ru 4.88 4.24 -10.54; Al -5.84 -2.14 -10.72; O 2.90 -1.45 -11.98; O 3.32 1.48 -11.87; Al 6.26 2.05 -10.68; O 6.42 -3.48 10.28; O -4.25 -2.18 -11.71; Ru -7.18 0.01 -10.45; Si -7.51 3.85 9.70; O -4.49 2.50 -11.84; O -6.58 3.37 10.94; Ru -7.23 4.22 -10.26; Si 6.26 -2.43 11.50; Si -6.25 1.97 11.65; O 5.68 -2.55 -11.92; O 5.49 2.81 -12.16; O -6.93 2.04 -11.74; O -6.84 -1.60 -12.14"}, "notes_on_the_results": {"doubts": ["In r²SCAN, at the interface, the final single point has forces of up to 0.27 eV/Å, so the form may lie somewhat lower.", "In r²SCAN and RPBE, at the interface, the cell without the guest is magnetic, which may be an artefact."]}, "run_times": ["relaxations with the learned potential PET-MAD, which propose the guest's sites, 3 runs (128 to 234 atoms): 51 to 1,474 s each on 16 vCPUs (AMD EPYC).", "r²SCAN relaxation, 3 runs (128 atoms): 80 to 184 s each on 8 vCPUs (AMD EPYC).", "r²SCAN single point, with a search for lower electronic states, in the DFT code, 15 runs (128 to 432 atoms): 33 to 366 s each on one H100.", "r²SCAN single point, with a search for lower electronic states, in the DFT code (128 atoms): 363 s on 16 vCPUs (AMD EPYC).", "PBEsol stresses of the perfect crystal, for its lattice, in the DFT code (2 atoms): 5 s on 16 vCPUs (AMD EPYC).", "PBEsol single point, with a search for lower electronic states, in the DFT code (128 atoms): 217 s on 16 vCPUs (Intel Xeon).", "PBEsol single point, with a search for lower electronic states, in the DFT code (128 atoms): 25 s on one H200.", "RPBE stresses of the perfect crystal, for its lattice, in the DFT code (2 atoms): 5 s on 16 vCPUs (AMD EPYC).", "RPBE single point, with a search for lower electronic states, in the DFT code (128 atoms): 210 s on 16 vCPUs (AMD EPYC).", "RPBE single point, with a search for lower electronic states, in the DFT code (128 atoms): 24 s on one H200.", "r²SCAN relaxation, 11 runs (234 atoms): 197 to 1,171 s each on 16 vCPUs (AMD EPYC, Intel Xeon).", "r²SCAN single point, with a search for lower electronic states, in the DFT code (234 atoms): 1,563 s on 32 vCPUs (AMD EPYC).", "PBEsol single point, with a search for lower electronic states, in the DFT code, 2 runs (234 atoms): 530 to 718 s each on 32 vCPUs (AMD EPYC, Intel Xeon).", "RPBE single point, with a search for lower electronic states, in the DFT code, 2 runs (234 atoms): 902 to 1,434 s each on 32 vCPUs (AMD EPYC, Intel Xeon).", "r²SCAN relaxation, in which at least one calculation stopped for want of memory, 4 runs: 857 to 1,272 s each on 16 vCPUs (AMD EPYC, Intel Xeon).", "r²SCAN relaxation (234 atoms): 1,301 s on 32 vCPUs (Intel Xeon).", "r²SCAN relaxation, 8 runs (234 to 432 atoms): 19 to 131 s each on one H100.", "PBEsol single point, with a search for lower electronic states, in the DFT code, 2 runs (234 atoms): 57 to 64 s each on one H100.", "RPBE single point, with a search for lower electronic states, in the DFT code, 2 runs (234 atoms): 73 to 94 s each on one H100.", "r²SCAN single point, with a search for lower electronic states, in the DFT code (128 atoms): 28 s on one H200."]}